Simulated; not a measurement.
{"formula": "Ba3ScMo2O9", "space_group": "Cm", "property": "orbital make-up of the electronic states", "method": {"name": "r²SCAN+U (U = 2.7 eV on Mo), with Löwdin's projections of the states", "program": "our DFT code", "known_error": "In our tests on eleven compounds of Cr to Ni, VASP's U, which acts on other orbitals than our DFT code's, gave the d states 1 to 9 points more of the valence edge, in one made the lowest empty state another band's, and moved the d states' centre up by up to 0.4 eV and the anion's p down by up to 0.6 in the five where those were compared, while another choice of orbitals often changes a share by 10 to 60% of itself."}, "notes": ["Our DFT code projects the states on free atoms' orbitals, made orthogonal by Löwdin's method, and our own script averages over energy, so counts and shares are approximate.", "A shell's centre is the mean energy of the middle 80% of its filled states, over all its element's atoms, and its marks are the means around their 10% and 90% points. Its count includes its share of the bonds, so a formally empty shell has one too.", "What a shell has below the lowest energy that is counted, as in the 2s bands of N, O and F, is left out, so its count can be short.", "Energies are from the valence-band top, and states are counted down to −12 eV, or −17 for Ba 5p. A shell may have gaps between its marks, so its centre is a mean and needn't be a level. Weight in a distant band can pull a mark far out, and the centre too.", "The U lowers the filled states of the shell that it acts on and raises the empty ones, so these figures depend on its size.", "The shares of the highest filled and the lowest empty state are means over any states that are degenerate with them. Those within 0.3 eV can differ, since a flatter band nearby can outweigh that state.", "The rest of the states lies in shells that aren't named, such as most elements' outer s, or in no orbital, as between the atoms. Most metals' empty p shells aren't projected on, so their neighbours' counts and shares take in part of that weight.", "The empty d shell of Ba is projected on for the shares, and not for the counts.", "The d shells of Ba and Sc are wide enough to take in part of the neighbours' states, so their weight in the filled states can be too high.", "These states are calculated without spin–orbit coupling, which would split Ba 5p.", "The remaining notes are on the crystal's structure and ground state.", "The gap in r²SCAN+U may be too narrow, but a U on Mo or W can also open a gap in a crystal that is really a metal.", "r²SCAN+U can choose the wrong magnetic order, or give one to a crystal that really has none.", "With a U, an order of the d orbitals can distort a crystal far more than it really does."], "caution": "The crystal's structure or ground state is in some doubt; see the notes after the results.", "structure": {"cell": {"a": 10.034, "b": 5.789, "c": 7.092, "beta": 90.03}, "sites": [["Ba", "2a", 0, 0, 0], ["Ba", "2a", 0.3306, 0, 0.6601], ["Ba", "2a", 0.6644, 0, 0.3325], ["Sc", "2a", 0.0009, 0, 0.4943], ["Mo", "2a", 0.3314, 0, 0.1648], ["Mo", "2a", 0.6648, 0, 0.8311], ["O", "2a", 0.1649, 0, 0.3297], ["O", "2a", 0.51, 0, 0.9935], ["O", "2a", 0.8202, 0, 0.676], ["O", "4b", 0.0809, 0.2576, 0.6723], ["O", "4b", 0.2501, 0.2488, 0.9956], ["O", "4b", 0.4104, 0.2441, 0.3261]], "relaxed_in": "r²SCAN+U (U = 2.7 eV on Mo)", "starting_structure": "a calculated one from the Alexandria database"}, "values": {"filled_shells": {"Ba 5p": {"electrons_per_atom": 5.9, "centre_eV": -12.02, "lower_mark_eV": -12.3, "upper_mark_eV": -10.6}, "Sc 3d": {"electrons_per_atom": 1.3, "centre_eV": -3.93, "lower_mark_eV": -5.6, "upper_mark_eV": -2.0}, "Mo 4d": {"electrons_per_atom": 3.6, "centre_eV": -4.43, "lower_mark_eV": -6.3, "upper_mark_eV": -0.4}, "O 2p": {"electrons_per_atom": 5.0, "centre_eV": -3.62, "lower_mark_eV": -5.7, "upper_mark_eV": -2.1}}, "shares_within_0.3_eV_of_the_valence_band_top_percent": {"Mo 4d": 48, "O 2p": 45, "Ba 5d": 3, "Sc 3d": 1, "the rest": 2}, "shares_within_0.3_eV_of_the_conduction_band_bottom_percent": {"Mo 4d": 63, "O 2p": 26, "Ba 5d": 4, "Sc 3d": 4, "the rest": 3}, "shares_of_the_highest_filled_state_percent": {"O 2p": 51, "Mo 4d": 45, "Ba 5d": 2, "the rest": 3}, "shares_of_the_lowest_empty_state_percent": {"Mo 4d": 65, "O 2p": 23, "Ba 5d": 5, "Sc 3d": 3, "the rest": 4}}, "ground_state": {"method": "r²SCAN+U", "program": "our DFT code", "energy_above_hull_meV_per_atom": 0, "magnetic_order": "antiferromagnetic"}, "notes_on_the_results": {"notes": ["The highest energy at which Ba 5p holds most of the states is −11.71 eV, and the next band begins 5.00 eV above that.", "The remaining notes are on the crystal's structure and ground state.", "The crystal's relaxation began in space group P-3m1 with 15 atoms in the primitive cell, and didn't keep that symmetry.", "The electrons with a U may settle in several states, and this is the lowest that a search found in this cell."]}, "run_times": {"this_property": ["Our DFT code, r²SCAN+U single point with density of states, 2 runs (30 atoms, 60 k-points, 480-point k-mesh for the density of states, spin-polarised): 7.3 to 11 min each on 16 vCPUs (AMD EPYC).", "Of these, the runs added for the analysis of the shells (methods run: r²SCAN+U) used 2.0 vCPU-hours.", "Of these, the runs added for the analysis of the band edges (methods run: r²SCAN+U) used 2.9 vCPU-hours.", "A calculation may also rest on runs that weren't added for it."]}}